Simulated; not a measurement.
{"formula": "LaNiRu", "space_group": "Imma", "property": "relaxed structure and formation energy", "method": {"name": "r²SCAN", "program": "dft", "known_error": "On magnetic metals in our tests, it missed measured formation enthalpies by 0.08 eV per atom and volumes by 2% on average. Its competing phases and elements may have used any of our builds. Put on one zero, their energies agreed within 0.13 meV per atom in nine of ten, but about one magnetic run in fifty ended in another state."}, "notes": ["A learned potential took the relaxation's first steps, and DFT finished it. No distortion of lower symmetry was looked for, except any that an order of spins or orbitals brings, so the crystal may be unstable against one.", "The hull is built from a list of measured and predicted phases of these elements, in the same method. Most of those were relaxed by a learned potential and then loosely by DFT, which in a few left the potential's cell as it was.", "In our tests the cohesive energies of 22 transition metals missed by 0.4 eV per atom on average, and a compound carries its elements' errors in proportion.", "The states at the Fermi level are averaged over about 0.1 eV.", "The formation energy is relative to double hcp La, ferromagnetic fcc Ni and hcp Ru.", "Our list of phases has no other structure of this formula, so none was compared."], "caution": "Some of these results are doubtful; see the notes after them.", "structure": {"cell": {"a": 5.076, "b": 5.319, "c": 7.798}, "sites": [["La", "4e", 0, 0.25, 0.6206], ["Ni", "4a", 0, 0, 0], ["Ru", "4c", 0.25, 0.25, 0.25]], "relaxed_in": "r²SCAN", "before_relaxation": {"source": "a calculated one from the Open Quantum Materials Database", "space_group": "Imma", "cell": {"a": 5.157, "b": 5.302, "c": 7.803}, "sites": [["La", "4e", 0, 0.25, 0.6215], ["Ni", "4a", 0, 0, 0], ["Ru", "4c", 0.25, 0.25, 0.25]]}}, "values": {"formation_energy_eV_per_atom": -0.239, "energy_above_hull_meV_per_atom": 0, "cohesive_energy_eV_per_atom": 5.2, "band_gap_eV": 0.0, "states_at_fermi_level_per_eV_per_atom": 0.69, "unenhanced_sommerfeld_coefficient_mJ_per_K2_per_mol_of_atoms": 1.64, "density_g_per_cm3": 9.42, "volume_Å3_per_atom": 17.55, "magnetic_order": "ferromagnetic", "kind_of_order_is_decided_in_this_method": false, "net_moment_μB_per_formula_unit": 0.15, "dimensions_of_bonding": 3, "is_polar": false, "nearest_neighbours_Å": {"Ru–Ru": 2.54, "Ni–Ni": 2.66, "La–Ni": 3.02}, "neighbours": {"La": "6 Ni (4 at 3.02 and 2 at 3.24 Å), 6 Ru (4 at 3.11 and 2 at 3.16 Å) and 4 La (2 at 3.24 and 2 at 3.26 Å)", "Ni": "2 Ni at 2.66 Å, 4 Ru at 2.68 Å and 6 La (4 at 3.02 and 2 at 3.24 Å) [icosahedron]", "Ru": "2 Ru at 2.54 Å, 4 Ni at 2.68 Å and 6 La (4 at 3.11 and 2 at 3.16 Å) [icosahedron]"}, "lowest_mixture_of_other_formulas": [{"formula": "La3Ni2Ru4", "space_group": "P-1", "share_of_atoms": 0.692, "formation_energy_eV_per_atom": -0.209, "structure_is_by_analogy": true}, {"formula": "La2Ni7", "space_group": "P6_3/mmc", "share_of_atoms": 0.231, "formation_energy_eV_per_atom": -0.257, "structure_is_from": "the Materials Project"}, {"formula": "La2Ru", "space_group": "Pnma", "share_of_atoms": 0.077, "formation_energy_eV_per_atom": -0.319, "structure_is_from": "OQMD"}], "energy_above_that_mixture_meV_per_atom": -10}, "notes_on_the_results": {"notes": ["The relaxed crystal is itself among the listed phases, one built by analogy with a form of NdNiRu.", "The magnetic order is undecided, since the lowest states are too close to rank with confidence. DFT often gives a metal weak moments that the real one lacks, so this one's may not be real."]}, "run_times": {"relaxation_and_ground_state": ["The learned potential PET-OMat, first guess at the structure, which DFT may not use (6 atoms): 8 s on 4 vCPUs (AMD EPYC).", "r²SCAN single point, 13 runs: from 7 s (6 atoms, 300 k-points, light settings) to 63 s (12 atoms, 150 k-points, spin-polarised, light settings) on 4 vCPUs (AMD EPYC), summing to 5.3 min.", "r²SCAN single point, 3 runs (12 atoms, 192 k-points, spin-polarised, light settings): 10 to 23 s each on 16 vCPUs (AMD EPYC), summing to 53 s.", "r²SCAN relaxation (6 atoms, 384 k-points, 5 steps): 19 s on 4 vCPUs (AMD EPYC).", "r²SCAN relaxation (6 atoms, 800 k-points, spin-polarised, 5 steps): 18 s on 16 vCPUs (AMD EPYC).", "r²SCAN single point with band energies (6 atoms, 800 k-points, bands at 322 k-points, spin-polarised): 26 s on 16 vCPUs (AMD EPYC).", "Together these used 49 vCPU-minutes."]}}